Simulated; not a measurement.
{"formula": "CdSe", "space_group": "P6_3mc", "property": "a dopant's or impurity's charge states, levels and formation energy", "of": {"defect": "Pd on Cd's site"}, "series": ["Guests on Cd's site in CdSe (P6_3mc)", "Pd on Cd's site in different crystals"], "results": {"r²SCAN+rVV10": {"method": {"name": "r²SCAN+rVV10 supercell at one k-point, searched from several starting structures in PBEsol, corrected for its size, and set against HSE06's band edges, with the energies of the states that are stable or nearly so from a larger supercell of 96 atoms at four k-points", "program": "VASP 6.6.1 for the supercells and the alignment of the band edges, and our DFT code for the host's permittivities, gap in HSE06 and competing phases, with our own scripts for the search, the relaxations and the size correction", "known_error": "As it's run here, against 33 measured levels of 4d and 5d metals on a site (21 in Si or Ge), this method was 0.18 eV off on average, or 14% of the gap (35% at worst), and mostly too high, where guessing mid-gap is 26% off. Any that it didn't find in the gap (5) count as at its edge. That passed our mark. The tests of the method as it's run here weren't blind: the calculation, and our rules for which values count, were refined after results on those cases had been seen, though nothing was fitted to them. Formation energies were checked only for 8 interstitial 3d metals in Si, and were 0.43 eV (16%) from measured ones on average, and mostly too low.", "formation_energies": "They are VASP's, all raised by 0.05 eV, which is our DFT code's difference from it on single points at a charge of 0, each with its own elements. That is because VASP's PAW files here are lighter."}, "values": {"host_band_gap_in_HSE06_eV": 1.58, "stable_charges": [1, 0, -1], "transition_levels": [{"charges": "+1/0", "above_valence_band_eV": 0.45, "below_conduction_band_eV": 1.13}, {"charges": "0/-1", "above_valence_band_eV": 1.28, "below_conduction_band_eV": 0.3}], "formation_energy_with_fermi_level_at_valence_band_top_eV": {"+2": 1.59, "+1": 1.28, "0": 1.74, "-1": 3.02, "-2": 5.26}, "formation_energy_with_fermi_level_in_mid_gap_eV": 1.74, "growth_for_these_energies": {"favours_the_defect": "most", "chemical_potentials_from_elements_at_0_K_eV": {"Pd": -0.26, "Cd": -0.95}, "in_equilibrium_with": ["solid PdSe from the Materials Project"]}, "unpaired_electrons": {"+1": null, "0": 2, "-1": 1}, "capture_of_a_carrier": {"check_of_the_relaxation_energy": {"method": "r²SCAN+rVV10 in VASP, on its own structures, corrected for each cell's size", "in_the_first_supercell_at_one_k_point_eV": 0.24, "in_96_atoms_with_four_k_points_eV": 0.26}, "charge_before": 1, "captures": "electron", "zero_phonon_line_eV": 1.13, "relaxation_energy_eV": 0.24, "mean_phonon_energy_meV": 18, "huang_rhys_factor": 13.4, "classical_barrier_to_nonradiative_capture_eV": 0.83, "emission_peak_if_radiative_eV": 0.89, "emission_width_at_300_K_eV": 0.27}}, "bader_charges": {"method": "Bader's partition of r²SCAN+rVV10's density in our DFT code, on VASP's structures and spins, in units of e. They are usually much smaller than formal charges.", "by_the_cell's_charge": {"+1": {"guest": 0.37, "atom_that_it_replaces": 0.82, "nearest_neighbours": [{"element": "Se", "count": 4, "mean_charge": -0.62, "in_the_perfect_crystal": -0.82}]}, "0": {"guest": 0.32, "atom_that_it_replaces": 0.82, "nearest_neighbours": [{"element": "Se", "count": 4, "mean_charge": -0.69, "in_the_perfect_crystal": -0.82}]}, "−1": {"guest": 0.17, "atom_that_it_replaces": 0.82, "nearest_neighbours": [{"element": "Se", "count": 4, "mean_charge": -0.73, "in_the_perfect_crystal": -0.82}]}}}, "second_code": {"method": "Our DFT code repeated the stable states in r²SCAN+rVV10 as single points on VASP's structures and spins, with its own PAW files and its own energies of the elements. It then searched each for a lower electronic state, with the spin free and the atoms held. The structures, the band edges, any change in a larger supercell and any hydrogen-like estimate are taken from the first calculation, so those aren't checked.", "levels_above_valence_band": {"(+1/0)": {"VASP_eV": 0.45, "dft_eV": 0.45, "difference_as_percent_of_the_gap": -0.2}, "(0/−1)": {"VASP_eV": 1.28, "dft_eV": 1.28, "difference_as_percent_of_the_gap": 0.0}}, "formation_energy_from_the_elements_in_mid_gap": {"VASP_eV": 2.38, "dft_eV": 2.43, "difference_as_percent": 2.0}, "search_by_charge": {"+1": "It found no state more than 0.05 eV lower.", "0": "It found no state more than 0.05 eV lower.", "−1": "It found no state more than 0.05 eV lower."}}}, "HSE06": {"method": {"name": "HSE06 supercell at one k-point, with the atoms relaxed from where r²SCAN+rVV10 left them after a search in PBEsol, and corrected for its size, with r²SCAN+rVV10's changes of energy in a larger supercell of 96 atoms at four k-points", "program": "Our DFT code, after the semilocal runs in VASP 6.6.1, with our own scripts for the search, the relaxations and the size correction", "known_error": "As it's run here, against 33 measured levels of 4d and 5d metals on a site (21 in Si or Ge), this method was 0.12 eV off on average, or 10% of the gap (32% at worst), and mostly too high, where guessing mid-gap is 26% off. Any that it didn't find in the gap (6) count as at its edge. That passed our mark. The tests of the method as it's run here weren't blind: the calculation, and our rules for which values count, were refined after results on those cases had been seen, though nothing was fitted to them."}, "values": {"host_band_gap_eV": 1.58, "stable_charges": [1, 0, -1], "transition_levels": [{"charges": "+1/0", "above_valence_band_eV": 0.28, "below_conduction_band_eV": 1.3}, {"charges": "0/-1", "above_valence_band_eV": 1.18, "below_conduction_band_eV": 0.4}], "capture_of_a_carrier": {"check_of_the_relaxation_energy": {"method": "r²SCAN+rVV10 in VASP, on its own structures, corrected for each cell's size", "in_the_first_supercell_at_one_k_point_eV": 0.15, "in_96_atoms_with_four_k_points_eV": 0.24}, "doubt": "In r²SCAN+rVV10 a larger supercell with four k-points makes the relaxation energy 60% higher. Neither cell's value is known to be right. This capture's own is the first cell's, so it and the distance, Huang–Rhys factor, barrier and emission that go with it can't be trusted. The zero-phonon line doesn't depend on it.", "charge_before": -1, "captures": "hole", "zero_phonon_line_eV": 1.18, "relaxation_energy_eV": 0.24, "mean_phonon_energy_meV": 18, "huang_rhys_factor": null, "classical_barrier_to_nonradiative_capture_eV": null, "emission_peak_if_radiative_eV": null, "emission_width_at_300_K_eV": null}}}, "DD-RSH-CAM": {"method": {"name": "DD-RSH-CAM supercell at one k-point, with the atoms relaxed from where r²SCAN+rVV10 left them after a search in PBEsol, and corrected for its size, with r²SCAN+rVV10's changes of energy in a larger supercell of 96 atoms at four k-points", "program": "Our DFT code, after the semilocal runs in VASP 6.6.1, with our own scripts for the search, the relaxations and the size correction", "known_error": "As it's run here, against 31 measured levels of 4d and 5d metals on a site (21 in Si or Ge), this method was 0.17 eV off on average, or 13% of the gap (32% at worst), and mostly too high, where guessing mid-gap is 25% off. Any that it didn't find in the gap (6) count as at its edge. That passed our mark. It gave no value for 2 more. The tests of the method as it's run here weren't blind: the calculation, and our rules for which values count, were refined after results on those cases had been seen, though nothing was fitted to them."}, "values": {"host_band_gap_eV": 2.1, "stable_charges": [1, 0, -1], "transition_levels": [{"charges": "+1/0", "above_valence_band_eV": 0.37, "below_conduction_band_eV": 1.74}, {"charges": "0/-1", "above_valence_band_eV": 1.39, "below_conduction_band_eV": 0.71}], "capture_of_a_carrier": {"check_of_the_relaxation_energy": {"method": "r²SCAN+rVV10 in VASP, on its own structures, corrected for each cell's size", "in_the_first_supercell_at_one_k_point_eV": 0.15, "in_96_atoms_with_four_k_points_eV": 0.24}, "doubt": "In r²SCAN+rVV10 a larger supercell with four k-points makes the relaxation energy 60% higher. Neither cell's value is known to be right. This capture's own is the first cell's, so it and the distance, Huang–Rhys factor, barrier and emission that go with it can't be trusted. The zero-phonon line doesn't depend on it.", "charge_before": -1, "captures": "hole", "zero_phonon_line_eV": 1.39, "relaxation_energy_eV": 0.25, "mean_phonon_energy_meV": 20, "huang_rhys_factor": null, "classical_barrier_to_nonradiative_capture_eV": null, "emission_peak_if_radiative_eV": null, "emission_width_at_300_K_eV": null}}}}, "agreement": "The functionals r²SCAN+rVV10, HSE06 and DD-RSH-CAM agree that this defect can turn positive (a donor level) or negative (an acceptor level), and that it is stable at a charge of +1, 0 and −1. A level counts here however deep it is, and needn't dope the crystal. Of the levels that can be compared, (0/−1) differs most: r²SCAN+rVV10, HSE06 and DD-RSH-CAM put it 81%, 75% and 66% of the way up their gaps, and differ by 15% of the gap. These results aren't independent: the hybrids start from r²SCAN+rVV10's structures and spins, or from each other's, and try no other charge, and r²SCAN+rVV10 takes HSE06's band edges.", "formation_energy_from_the_elements_in_mid_gap": {"about": "The guest comes from its element at 0 K, and any atom that it replaces returns to its own, so no compound limits their chemical potentials. The Fermi level is in the middle of HSE06's gap, and each method has its own lowest charge there. The elements have r²SCAN's structures and magnetic orders in each method, but for weak moments and moves worth under 0.05 eV, and any change that r²SCAN found in a larger supercell is added in each. Unless it's noted otherwise, the r²SCAN and rev-vdW-DF2 values are VASP's, shifted by our DFT code's difference from it on single points in r²SCAN. The HSE06 value comes from the same code and supercells as its levels, with no dispersion forces. The rev-vdW-DF2 value comes from single points in VASP on r²SCAN's structures and spins, at each charge within 0.5 eV of the lowest in r²SCAN. HSE06's and rev-vdW-DF2's formation energies haven't been checked against measurements. HSE06's value rests on elemental Pd, and a hybrid is poorly suited to a metal with partly filled d bands.", "r²SCAN+rVV10": {"program": "VASP, shifted towards our DFT code", "charge": 0, "energy_eV": 2.43}, "HSE06": {"program": "our DFT code", "charge": 0, "energy_eV": 2.08, "by_charge_with_fermi_level_at_valence_band_top_eV": {"+1": 1.8, "0": 2.08, "−1": 3.26}}, "rev-vdW-DF2": {"program": "VASP, shifted towards our DFT code", "charge": 0, "energy_eV": 2.19}, "agreement": {"on_the_sign": "they agree", "spread_eV": 0.35, "spread_as_percent_of_the_mean_size": 16}}, "explaining_quantities": {"about": "These are for the first supercell, and the charges that came out stable, except those whose energy is only an estimate. Each functional relaxes from the last one's structure, and stops once it's predicted to gain under 8 meV more (16 in r²SCAN, after its first step), so distances may be a few hundredths of an Å off its own minimum, or still the last one's. One k-point can split bonds that should be equal, by as much as 6% for a soft centre in a narrow gap, and so a splitting of that size doesn't show a real distortion. A guest's move off its site may be false too. Orbitals are Kohn–Sham ones at the supercell's one k-point, which misses the band edges, and count from that functional's own valence-band top with no correction for the cell's charge, so they aren't transition levels. The nearest atoms needn't all be bonded.", "host_band_edges_on_r²SCAN+rVV10's_structure_with_the_mean_potentials_aligned": {"r²SCAN+rVV10": {"valence_band_top_eV": 0.0, "conduction_band_bottom_eV": 1.07}, "HSE06": {"valence_band_top_eV": -0.29, "conduction_band_bottom_eV": 1.3}}, "host_static_permittivity_in_r²SCAN_principal_values": [9.4, 9.4, 9.9], "r²SCAN+rVV10": {"moments_and_shares": "within VASP's atomic spheres", "nearest_atoms_of_the_replaced_atom_Å": {"Se": [2.64, 2.64, 2.64, 2.65]}, "by_charge": {"+1": {"is_settled": false, "no_atom_moved_in_this_functional": true, "nearest_atoms_Å": {"Se": [2.48, 2.48, 2.48, 2.49]}, "guest_off_its_site_Å": 0.03, "largest_move_of_a_host_atom_Å": 0.19, "the_cell's_moment_μB": 3, "moment_on_the_guest_μB": 1.05, "highest_filled_orbital": {"eV": -0.09, "percent_on_the_guest": 15}, "lowest_empty_orbital": {"eV": 0.34, "percent_on_the_guest": 50}}, "0": {"nearest_atoms_Å": {"Se": [2.51, 2.52, 2.52, 2.54]}, "guest_off_its_site_Å": 0.11, "largest_move_of_a_host_atom_Å": 0.21, "the_cell's_moment_μB": 2, "moment_on_the_guest_μB": 0.92, "highest_filled_orbital": {"eV": 0.27, "percent_on_the_guest": 52}, "lowest_empty_orbital": {"eV": 0.79, "percent_on_the_guest": 58}}, "-1": {"nearest_atoms_Å": {"Se": [2.49, 2.5, 2.57, 2.6]}, "guest_off_its_site_Å": 0.3, "largest_move_of_a_host_atom_Å": 0.27, "the_cell's_moment_μB": 1, "moment_on_the_guest_μB": 0.59, "highest_filled_orbital": {"eV": 0.95, "percent_on_the_guest": 68}, "lowest_empty_orbital": {"eV": 1.44, "percent_on_the_guest": 68}}}}, "HSE06": {"moments_and_shares": "Hirshfeld's and Voronoi's, in our DFT code", "nearest_atoms_of_the_replaced_atom_Å": {"Se": [2.64, 2.64, 2.64, 2.65]}, "by_charge": {"+1": {"nearest_atoms_Å": {"Se": [2.5, 2.5, 2.5, 2.51]}, "guest_off_its_site_Å": 0.03, "largest_move_of_a_host_atom_Å": 0.16, "the_cell's_moment_μB": 3, "moment_on_the_guest_μB": 1.16, "highest_filled_orbital": {"eV": -0.17, "percent_on_the_guest": 5}, "lowest_empty_orbital": {"eV": 0.84, "percent_on_the_guest": 38}}, "0": {"nearest_atoms_Å": {"Se": [2.52, 2.53, 2.53, 2.55]}, "guest_off_its_site_Å": 0.12, "largest_move_of_a_host_atom_Å": 0.21, "the_cell's_moment_μB": 2, "moment_on_the_guest_μB": 1.02, "highest_filled_orbital": {"eV": 0.03, "percent_on_the_guest": 28}, "lowest_empty_orbital": {"eV": 1.4, "percent_on_the_guest": 49}}, "-1": {"nearest_atoms_Å": {"Se": [2.5, 2.52, 2.61, 2.65]}, "guest_off_its_site_Å": 0.31, "largest_move_of_a_host_atom_Å": 0.24, "the_cell's_moment_μB": 1, "moment_on_the_guest_μB": 0.68, "highest_filled_orbital": {"eV": 0.67, "percent_on_the_guest": 45}, "lowest_empty_orbital": {"eV": 2.38, "percent_on_the_guest": 60}}}}, "DD-RSH-CAM": {"moments_and_shares": "Hirshfeld's and Voronoi's, in our DFT code", "nearest_atoms_of_the_replaced_atom_Å": {"Se": [2.64, 2.64, 2.64, 2.65]}, "by_charge": {"+1": {"nearest_atoms_Å": {"Se": [2.49, 2.49, 2.49, 2.5]}, "guest_off_its_site_Å": 0.02, "largest_move_of_a_host_atom_Å": 0.17, "the_cell's_moment_μB": 3, "moment_on_the_guest_μB": 1.24, "highest_filled_orbital": {"eV": -0.22, "percent_on_the_guest": 3}, "lowest_empty_orbital": {"eV": 1.34, "percent_on_the_guest": 36}}, "0": {"nearest_atoms_Å": {"Se": [2.53, 2.54, 2.54, 2.57]}, "guest_off_its_site_Å": 0.13, "largest_move_of_a_host_atom_Å": 0.21, "the_cell's_moment_μB": 2, "moment_on_the_guest_μB": 1.18, "highest_filled_orbital": {"eV": -0.11, "percent_on_the_guest": 5}, "lowest_empty_orbital": {"eV": 2.1, "percent_on_the_guest": 53}}, "-1": {"nearest_atoms_Å": {"Se": [2.53, 2.55, 2.62, 2.66]}, "guest_off_its_site_Å": 0.3, "largest_move_of_a_host_atom_Å": 0.21, "the_cell's_moment_μB": 1, "moment_on_the_guest_μB": 0.78, "highest_filled_orbital": {"eV": 0.5, "percent_on_the_guest": 37}, "lowest_empty_orbital": {"eV": 3.27, "percent_on_the_guest": 5}}}}}, "structure": {"host": {"relaxed_in": "r²SCAN+rVV10", "relaxed_by": "our DFT code", "cell": {"a": 4.316, "c": 7.043}, "sites": [["Cd", "2b", "1/3", "2/3", 0], ["Se", "2b", "1/3", "2/3", 0.3757]], "starting_structure": "a measured one from the Crystallography Open Database"}, "defect_in_r²SCAN+rVV10": {"supercell_vectors_Å": [[8.633, 0.0, -7.043], [-4.316, 7.476, -7.043], [4.316, 7.476, 7.043]], "the_16_nearest_atoms_from_the_guest_by_charge_Å": {"+1, not settled": [["Se", 2.04, -1.15, -0.82], ["Se", 0.03, -0.01, 2.48], ["Se", 0.04, 2.33, -0.85], ["Se", -2.03, -1.17, -0.85], ["Cd", -2.13, -1.24, 3.48], ["Cd", 0.02, 2.49, 3.48], ["Cd", -4.28, 0.01, 0.01], ["Cd", -2.12, -3.72, -0.04], ["Cd", -2.13, 3.71, -0.04], ["Cd", -2.11, -1.22, -3.53], ["Cd", 2.15, -1.23, -3.51], ["Cd", 2.18, -1.24, 3.49], ["Cd", 2.16, -3.72, 0.0], ["Cd", 0.03, 2.47, -3.52], ["Cd", 2.18, 3.72, 0.01], ["Cd", 4.32, 0.02, -0.03]], "0": [["Se", -0.16, 0.1, 2.51], ["Se", -2.08, -1.15, -0.83], ["Se", -0.17, 2.4, -0.78], ["Se", 1.97, -1.3, -0.92], ["Cd", 4.13, -0.03, -0.06], ["Cd", 1.98, -1.19, 3.44], ["Cd", 2.01, 3.71, 0.01], ["Cd", -0.11, 2.48, -3.44], ["Cd", 2.06, -1.25, -3.56], ["Cd", 2.07, -3.77, -0.01], ["Cd", -2.21, -1.21, -3.49], ["Cd", -2.22, -3.69, -0.03], ["Cd", -2.25, -1.21, 3.5], ["Cd", -4.34, 0.0, -0.02], ["Cd", -0.12, 2.54, 3.52], ["Cd", -2.29, 3.77, -0.02]], "-1": [["Se", -1.92, -1.07, -1.17], ["Se", 0.32, 0.19, 2.47], ["Se", 0.1, 2.38, -0.98], ["Se", 2.15, -1.09, -0.97], ["Cd", -1.86, -1.04, 3.29], ["Cd", -1.93, -3.52, -0.23], ["Cd", -4.08, 0.09, -0.21], ["Cd", -1.94, 3.8, -0.19], ["Cd", 2.39, -1.13, 3.37], ["Cd", 2.37, -3.58, -0.22], ["Cd", 0.21, 2.63, 3.4], ["Cd", 2.22, 3.74, -0.22], ["Cd", 4.4, 0.03, -0.22], ["Cd", -1.94, -1.11, -3.79], ["Cd", 0.17, 2.58, -3.6], ["Cd", 2.37, -1.13, -3.59]]}}}, "notes": {"on all the methods": ["Charges from +4 to −2 were calculated, in a supercell of 48 atoms whose images lie 11.1 Å apart. There, at one mean-value k-point, away from Γ, VASP relaxed 50 defect structures with PBEsol, and then, with r²SCAN+rVV10, the best at each charge that the defect held. A relaxation stops, often at its first step in the second functional, once it is predicted to gain under 4 meV more in the first or 8 meV in the second (16 after its first step), and that gain is counted. One that runs out of steps may have up to 50 meV left. The size correction (after Kumagai and Oba) uses a static permittivity of 9.4 to 10.0 by axis. Of the structures in PBEsol, 16 began from random distortions, at charges of +2, +1, 0 and −1. Where PBEsol left other forms near the best there, the lowest few were relaxed in r²SCAN+rVV10 too. Last, two in PBEsol began from the best structure of a nearby charge. That stage found no clearly lower state that is counted. Since the first supercell's size can decide between close structures, one more of them, at a charge of −1, was relaxed in r²SCAN+rVV10 in a larger one too. No clearly lower state came of that.", "An electron that might trap itself beside it wasn't sought.", "Only the nearest neighbours are listed, so longer bonds may be left out.", "Every value leaves out spin–orbit coupling, which in r²SCAN+rVV10 narrows the host's gap by 0.12 eV (11%).", "The host was relaxed with its symmetry kept. On a coarser k-mesh that both codes took, VASP's gap with the supercell's PAW files differs from our DFT code's in HSE06 by −0.005 eV (−0.3%), and in DD-RSH-CAM by +0.011 eV (+0.5%).", "DD-RSH-CAM's share of exact exchange comes from the electronic permittivity in r²SCAN, and wasn't made self-consistent. Fitted to the screening in the random-phase approximation on r²SCAN's bands, its inverse range is 1.19 Å⁻¹.", "The search can still miss a lower structure. In 91 settled defects of a random sample, twelve further random starting structures at each charge that they held lowered the least energy at some Fermi level by over 0.1 eV in 11, in r²SCAN's first supercell. The median of those falls was 0.4 eV (17% of the gap), and the largest 1.9 eV. Counting unstable charges too, 27 of 424 states fell by over 0.1 eV. This record's values include no such further random structures.", "To scale any error here, 0.1 eV is 6.3% of this crystal's gap in HSE06. The tests and other runs of ours that the methods' notes cite mostly used earlier builds of the programs."], "on r²SCAN+rVV10": ["Aligned by the mean electrostatic potential, HSE06's valence-band top lies 0.29 eV below r²SCAN+rVV10's, and its conduction-band bottom 0.22 eV above r²SCAN+rVV10's, whose gap is 1.07 eV with the supercell's settings. Unless it is said below, a deep level stays put while those edges move, so its depth changes by that edge's shift.", "With r²SCAN+rVV10, VASP also relaxed the states that are stable or nearly so in a larger supercell, of 96 atoms whose images lie 14.1 Å apart, and corrected them likewise. That changed their energies by +0.09 eV at +2, −0.01 eV at +1, +0.01 eV at 0 and +0.02 eV at −1. In that cell they and the perfect crystal were last relaxed with four k-points in place of one, which by itself changed their energies by up to 0.08 eV. The results include those changes, while the structures and the relaxation that follows a capture are the first cell's. Any other charge takes the change of the nearest one that was repeated. Counting from the valence-band top, the first cell alone gave (+1/0) at 0.44 eV; (0/−1) at 1.27 eV.", "At a charge of 0, with two unpaired electrons and 58% of the atoms' spin on one Pd, it has 4 Se at 2.52 Å, where Cd had 4 Se at 2.64 Å. At a charge of −1, with one unpaired electron and 71% of the atoms' spin on one Pd, it has 4 Se at 2.49 to 2.60 Å, where Cd had 4 Se at 2.64 Å, and lies 0.3 Å off the site. At a charge of +1, with three unpaired electrons and 46% of the atoms' spin on one Pd, it has 4 Se at 2.48 Å, where Cd had 4 Se at 2.64 Å.", "At a charge of +1 the defect can capture an electron from the conduction-band bottom, which frees 1.13 eV. The atoms then move, by 4.0 amu^½ Å in mass-weighted distance, and give 0.24 eV to phonons, so the emission peaks at 0.89 eV. Of that relaxation, 0.08 eV is the correction for the cell's size, mostly for the ions' polarisation beyond it. The motion and its forces are only those within the cell. By the forces that set off that motion, the phonons' mean energy is 18 meV, and so the Huang–Rhys factor is 13. That makes the band 0.15 eV wide at half its height in the cold, and 0.27 eV at 300 K. The two states' parabolas cross 0.83 eV up, which is the classical barrier to capture without light. Any error in HSE06's gap passes into these energies. Stiff modes rule the phonons' mean energy, so the Huang–Rhys factor is a lower bound. This isn't the light of a transition within Pd's own d or f shells, which wasn't calculated. In our tests of an earlier version of this method in GaN, emission peaks were 0.15 to 0.9 eV too low, or 4 to 26% of its gap.", "Where Pd has a partly filled d or f shell, its levels are less sure, since r²SCAN misplaces such a shell. The spin isn't settled, since in the first supercell, with one unpaired electron the charge of +1 lies only about 0.12 eV higher than with three.", "With the Fermi level at the valence-band top, the formation energy is 3.86 eV at a charge of +4 and 2.47 eV at +3. By these runs those charges are never stable, and in a larger cell the defect may not keep them.", "The chemical potentials rest on energies at 0 K in r²SCAN+rVV10, by our DFT code, of the elements, the host and any competing phases, each relaxed within its symmetry and searched for lower magnetic states in small cells. Those phases were picked from lists of known and predicted crystals by earlier calculations and learned potentials' estimates, so one may have been missed. Unmeasured cells that seem to be only the host with a little of the guest weren't counted.", "The formation energy depends only on the difference between the two chemical potentials, and other pairs may give the same."], "on HSE06": ["Our DFT code then relaxed the perfect cell and nine of the defect's structures in HSE06, on the same lattice but without dispersion forces. The perfect cell's atoms hardly moved. The valence-band top and the gap of 1.58 eV are HSE06's by our DFT code for the crystal's own cell, whose atoms were relaxed likewise, but on a k-mesh and with its symmetry kept. That hardly changed the gap.", "At each structure's end our DFT code searched for a lower electronic state, with the net spin free. The atoms were held in that search, so it can miss a state that is lower only once they have moved. For the states that count it found none more than 0.03 eV lower.", "With r²SCAN+rVV10, VASP also relaxed the states that are stable or nearly so in a larger supercell, of 96 atoms whose images lie 14.1 Å apart, and corrected them likewise. That changed their energies by +0.09 eV at +2, −0.01 eV at +1, +0.01 eV at 0 and +0.02 eV at −1. In that cell they and the perfect crystal were last relaxed with four k-points in place of one, which by itself changed their energies by up to 0.08 eV. HSE06 wasn't run in that cell, and its energies at those charges are given the same changes. Any other charge takes the change of the nearest one that was repeated.", "As the Fermi level rises through the gap, the defect's charge goes from +1 to 0, then −1. (+1/0) lies 0.28 eV above the valence-band top and 1.30 eV below the conduction-band bottom. (0/−1) lies 1.18 eV above the valence-band top and 0.40 eV below the conduction-band bottom.", "Counting from the valence-band top, the study from r²SCAN+rVV10's energies, in the same gap, has (+1/0) at 0.45 eV; (0/−1) at 1.29 eV.", "At a charge of 0, with two unpaired electrons and 51% of the atoms' spin on one Pd, it has 4 Se at 2.52 to 2.55 Å, where Cd had 4 Se at 2.64 Å. At a charge of +1, with three unpaired electrons and 39% of the atoms' spin on one Pd, it has 4 Se at 2.50 Å, where Cd had 4 Se at 2.64 Å. At a charge of −1, with one unpaired electron and 68% of the atoms' spin on one Pd, it has 4 Se at 2.50 to 2.65 Å, where Cd had 4 Se at 2.64 Å, and lies 0.3 Å off the site.", "The defect's own relaxation in HSE06 gained 0.05 eV at +4, 0.01 eV at +3, 0.06 eV at +2, 0.02 eV at +1, 0.01 eV at 0, 0.02 eV at −1 and 0.01 eV at −2.", "At a charge of −1 the defect can capture a hole from the valence-band top, which frees 1.18 eV. The atoms then move, by 6.8 amu^½ Å in mass-weighted distance, and give 0.24 eV to phonons. Of that relaxation, 0.09 eV is the correction for the cell's size, mostly for the ions' polarisation beyond it. The motion and its forces are only those within the cell. By the forces that set off that motion, the phonons' mean energy is 18 meV. Any error in HSE06's gap passes into these energies. This isn't the light of a transition within Pd's own d or f shells, which wasn't calculated. This hybrid's light, as it's calculated here, wasn't checked against measurement. In r²SCAN+rVV10 a larger supercell with four k-points makes the relaxation energy 60% higher. Neither cell's value is known to be right. This capture's own is the first cell's, so it and the distance, Huang–Rhys factor, barrier and emission that go with it can't be trusted. The zero-phonon line doesn't depend on it.", "Where Pd has a partly filled d or f shell, its levels are less sure, since its starting structures and spins come from semilocal functionals, and a hybrid too can misplace such a shell.", "The search can miss holes that are trapped on separate anions, and the hybrid was given a further start for them only where its notes say so, on one choice of atoms. So a state with several holes may lie lower than any here, by some tenths of an eV or more, which would move or add levels on the valence band's side."], "on DD-RSH-CAM": ["Our DFT code then relaxed the perfect cell and nine of the defect's structures in DD-RSH-CAM, on the same lattice but without dispersion forces. The perfect cell's atoms hardly moved. The valence-band top and the gap of 2.10 eV are DD-RSH-CAM's by our DFT code for the crystal's own cell, whose atoms were relaxed likewise, but on a k-mesh and with its symmetry kept. That hardly changed the gap. DD-RSH-CAM's share of exact exchange falls from 100% at short range to 16% at long range, which is the inverse of the crystal's electronic permittivity, and is half way between at 0.4 Å.", "At each structure's end our DFT code searched for a lower electronic state, with the net spin free. The atoms were held in that search, so it can miss a state that is lower only once they have moved. At a charge of +4 it found a state 0.03 eV lower, with a net moment of 0.0 μB, which isn't counted, since a carrier is in a band or a wide orbital there, which gains too much by exchange with itself in so small a cell.", "With r²SCAN+rVV10, VASP also relaxed the states that are stable or nearly so in a larger supercell, of 96 atoms whose images lie 14.1 Å apart, and corrected them likewise. That changed their energies by +0.09 eV at +2, −0.01 eV at +1, +0.01 eV at 0 and +0.02 eV at −1. In that cell they and the perfect crystal were last relaxed with four k-points in place of one, which by itself changed their energies by up to 0.08 eV. DD-RSH-CAM wasn't run in that cell, and its energies at those charges are given the same changes. Any other charge takes the change of the nearest one that was repeated.", "As the Fermi level rises through the gap, the defect's charge goes from +1 to 0, then −1. (+1/0) lies 0.37 eV above the valence-band top and 1.74 eV below the conduction-band bottom. (0/−1) lies 1.39 eV above the valence-band top and 0.71 eV below the conduction-band bottom.", "Counting from the valence-band top, the study from r²SCAN+rVV10's energies, in HSE06's gap of 1.6 eV, has (+1/0) at 0.45 eV; (0/−1) at 1.29 eV. That puts (+1/0) 1.13 eV and (0/−1) 0.30 eV below HSE06's conduction-band bottom.", "At a charge of 0, with two unpaired electrons and 59% of the atoms' spin on one Pd, it has 4 Se at 2.53 to 2.57 Å, where Cd had 4 Se at 2.64 Å. At a charge of +1, with three unpaired electrons and 41% of the atoms' spin on one Pd, it has 4 Se at 2.50 Å, where Cd had 4 Se at 2.64 Å. At a charge of −1, with one unpaired electron and 77% of the atoms' spin on one Pd, it has 4 Se at 2.53 to 2.66 Å, where Cd had 4 Se at 2.64 Å, and lies 0.3 Å off the site.", "In DD-RSH-CAM some of the charge is in a band at a charge of +3, so that state is left out.", "The defect's own relaxation in DD-RSH-CAM gained 0.08 eV at +4, 0.10 eV at +2, 0.02 eV at +1, 0.02 eV at 0, 0.04 eV at −1 and 0.01 eV at −2.", "At a charge of −1 the defect can capture a hole from the valence-band top, which frees 1.39 eV. The atoms then move, by 5.4 amu^½ Å in mass-weighted distance, and give 0.25 eV to phonons. Of that relaxation, 0.09 eV is the correction for the cell's size, mostly for the ions' polarisation beyond it. The motion and its forces are only those within the cell. By the forces that set off that motion, the phonons' mean energy is 20 meV. Any error in DD-RSH-CAM's gap passes into these energies. This isn't the light of a transition within Pd's own d or f shells, which wasn't calculated. This hybrid's light, as it's calculated here, wasn't checked against measurement. In r²SCAN+rVV10 a larger supercell with four k-points makes the relaxation energy 60% higher. Neither cell's value is known to be right. This capture's own is the first cell's, so it and the distance, Huang–Rhys factor, barrier and emission that go with it can't be trusted. The zero-phonon line doesn't depend on it.", "Where Pd has a partly filled d or f shell, its levels are less sure, since its starting structures and spins come from semilocal functionals, and a hybrid too can misplace such a shell.", "The search can miss holes that are trapped on separate anions, and the hybrid was given a further start for them only where its notes say so, on one choice of atoms. So a state with several holes may lie lower than any here, by some tenths of an eV or more, which would move or add levels on the valence band's side."]}, "run_times": ["HSE06 single point, with a search for lower states, in our DFT code, 2 runs (48 atoms): 310 to 834 s each on 8 vCPUs (AMD EPYC).", "HSE06 relaxation, with a search for lower states, in our DFT code, 11 runs (48 atoms): 175 to 2,555 s each on 8 vCPUs (AMD EPYC, Intel Xeon).", "HSE06 band edges of the host in our DFT code (4 atoms): 23 s on 16 vCPUs (Intel Xeon).", "HSE06 relaxation of the host's own cell in our DFT code (4 atoms): 55 s on 8 vCPUs (Intel Xeon).", "DD-RSH-CAM single point, with a search for lower states, in our DFT code, 2 runs (48 atoms): 1,063 to 1,070 s each on 8 vCPUs (Intel Xeon).", "DD-RSH-CAM relaxation, with a search for lower states, in our DFT code, 11 runs (48 atoms): 172 to 5,274 s each on 8 vCPUs (AMD EPYC, Intel Xeon).", "DD-RSH-CAM band edges of the host in our DFT code (4 atoms): 14 s on 16 vCPUs (AMD EPYC).", "DD-RSH-CAM relaxation of the host's own cell in our DFT code (4 atoms): 51 s on 8 vCPUs (Intel Xeon).", "HSE06 single point of a reference in our DFT code, 2 runs (1 to 2 atoms): 12 to 22 s each on 8 vCPUs (AMD EPYC).", "r²SCAN+rVV10 single point, with a search for lower states, in our DFT code, 4 runs (48 atoms): 43 to 234 s each on 8 vCPUs (AMD EPYC, Intel Xeon).", "r²SCAN+rVV10 single point of a reference in our DFT code, 2 runs (1 to 2 atoms): 4 s each on 8 vCPUs (AMD EPYC)."]}